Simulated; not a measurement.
{"formula": "CsAuBr3", "space_group": "I4/mmm", "property": "relaxed structure and ground state", "method": {"name": "LAK", "program": "VASP 6.6.1", "in_general": "The crystal is relaxed with density functional theory in VASP, a plane-wave PAW code, using LAK, a meta-GGA functional, with spin. DFT starts from a learned potential's guess (PET-MAD or PET-OMat) where that lies near the starting structure, and from the starting structure too where the guess goes far. A few collinear magnetic orders are tried wherever a moment survives, and the relaxation keeps the starting symmetry unless such an order lowers it. All this is at 0 K, for perfectly ordered crystals, without zero-point energy, spin–orbit coupling, a Hubbard U or long-range dispersion forces. VASP gives the energies, forces and stresses, and our own optimiser moves the atoms and the cell, with the stress corrected for the finite cutoff."}, "structure": {"cell": {"a": 7.912, "c": 11.547}, "sites": [["Cs", "4d", 0, 0.5, 0.25], ["Au", "2a", 0, 0, 0], ["Au", "2b", 0, 0, 0.5], ["Br", "4e", 0, 0, 0.2135], ["Br", "8h", 0.2758, 0.2758, 0]], "relaxed_in": "LAK", "starting_structure": "a calculated one from the Materials Project", "before_relaxation": {"space_group": "I4/mmm", "cell": {"a": 7.81, "c": 11.461}, "sites": [["Cs", "4d", 0, 0.5, 0.25], ["Au", "2a", 0, 0, 0], ["Au", "2b", 0, 0, 0.5], ["Br", "4e", 0, 0, 0.2131], ["Br", "8h", 0.2746, 0.2746, 0]]}}, "values": {"volume_Å3_per_atom": 36.14, "density_g_per_cm3": 5.23, "formation_energy_eV_per_atom": -1.069, "band_gap_eV": 0.77, "least_direct_gap_eV": 0.79, "magnetic_order": "none"}, "notes_on_the_results": {"notes": ["Relaxed CsAuBr₃: space group I4/mmm, 10 atoms in the primitive cell, 36.14 Å³ per atom, 5.23 g/cm³", "Neighbours: Cs has 12 Br (4 at 3.98 and 8 at 4.03 Å) [CsBr₁₂ cuboctahedron]. Au1 has 6 Br (2 at 2.46 and 4 at 3.09 Å, the nearest two 180° apart). Au2 has 6 Br (4 at 2.51 and 2 at 3.31 Å) [AuBr₄ square]. Br1 has 2 Au at 2.46 and 3.31 Å (180° apart) and 4 Cs at 3.98 Å. Br2 has 2 Au at 2.51 and 3.09 Å (180° apart) and 4 Cs at 4.03 Å.", "Formation energy: −1.069 eV per atom, from bcc Cs (space group Im-3m), fcc Au (space group Fm-3m) and solid Br₂ (space group Cmce).", "Magnetism: no moments survive from a start with parallel spins.", "Band gap (LAK): 0.77 eV, indirect, from a point near k = (0.41, 0, 0.01) to a point near k = (0.5, 0, 0.07). At their nearest, the two edges' k-points lie 0.08 Å⁻¹ apart. The least direct gap is 0.79 eV, at a point near k = (0.46, 0, 0.04). Here k is in the reciprocal axes of the conventional cell."]}, "run_times": {"this_calculation": ["VASP, LAK single point (10 atoms, 16 k-points, spin-polarised, light settings): 2.6 min on 4 vCPUs (Intel Xeon).", "The learned potential PET-OMat, finite-difference Hessian to precondition DFT's relaxation, 3 runs (10 atoms): 8 to 14 s each on 4 vCPUs, summing to 34 s.", "VASP, LAK relaxation, 2 runs (10 atoms, 3×3×3 k-mesh): 5.2 min (3 steps) and 5.7 min (4 steps) on 4 vCPUs (Intel Xeon).", "VASP, LAK relaxation (10 atoms, 75 k-points, 3 steps): 3.3 min on 16 vCPUs (Intel Xeon).", "VASP, LAK single point with band energies (10 atoms, 75 k-points, bands at 115 k-points): 7.2 min on 16 vCPUs (Intel Xeon).", "Together these used 3.7 vCPU-hours."]}}